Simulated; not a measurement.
{"subject": "Diffusion of one Nb adatom at an A step (with a square microfacet) of Zr(0001)", "series": ["Adatoms at an A step (with a square microfacet) of Zr(0001), in which the adatom changes", "Nb adatoms at an A step (with a square microfacet) of metals' close-packed faces, in which the substrate's metal changes"], "substrate": "The cell has Zr₁₀₈ and one adatom, in 9.55 × 22.64 Å at 90°, and is 26.0 Å high. It was cut from the hcp crystal (a = 3.185 Å in PBEsol, and r²SCAN+rVV10's c/a of 1.589), with close-packed rows along x, and its lowest 54 atoms are held. The slab is the vicinal (1 0 -1 8) face, whose straight steps have no kinks and lie only four or five rows apart. The clean slab was relaxed in each semilocal method, also from one random shake, which found nothing lower by over 0.02 eV. No other reconstruction was tried, whatever the real face does.", "method": {"PBEsol": "Plane-wave PAW in the DFT code, with a cutoff of 420 eV (the middle of a smooth one), 3 × 2 k-points shifted off Γ, Gaussian smearing of 0.15 eV extrapolated to zero, and a dipole correction. Spin is collinear, with a free moment. Each site and saddle is converged to 0.03 eV/Å on DFT's own forces, and each saddle's DFT curvature along its path is negative or nearly zero, unless a doubt says otherwise. Forces had an SCF tolerance of 1e-6 eV an atom, which is looser than the default. Each energy had the default, and the program's search for lower electronic states. In a magnetic slab that search keeps the order of the slab's moments.", "r²SCAN+rVV10": "Converged in the same way at its own lattice constant (+1.5%), with a cutoff of 450 eV. PBEsol's points didn't give its barriers, so it had a search of its own, from those paths.", "RPBE": "Converged in the same way at its own lattice constant (+2.4%), with a cutoff of 420 eV. Its points began at PBEsol's, and it had no search of its own for other sites or paths.", "search": "The learned potential PET-MAD-S v1.6.0 and then PET-OMAD-S v1.0.0, corrected to this case's 76 PBEsol points, proposed the structures. From 21 unlike places it found 6 sites and traced 4 paths between sites, and 1 exchange with one surface atom, of which DFT followed the lowest if it came within about 0.6 eV of the hops. Every energy here is DFT's, but which sites a saddle joins, and the stability of each point in other directions, rest on that corrected potential.", "left_out": "The energies have no zero-point or thermal part, and no spin–orbit coupling. The cell is neutral, and the surface has no defects but those named."}, "known_errors": ["Against 5 measured barriers along steps, r²SCAN+rVV10's median error is 35% (0.27 eV), and against 10 measured Ehrlich–Schwoebel barriers it is 0.15 eV (120% of their mean size), with 0.68 eV the worst. PBEsol's are 39% and 136%, and RPBE's 30% and 98%. Always guessing the median measured value would err by 18% and 0.05 eV (44%), so both miss our marks. It was noticed afterwards that one measured descent probably counts from a trap at the step's brink. Counted so, r²SCAN+rVV10's median error falls to 0.10 eV (85%), which still misses. Real steps have kinks, at which descent can be easier. On flat faces, mostly of metals, r²SCAN+rVV10's barriers have a median error of 26% against 87 measurements, which misses our mark of 20%.", "Against 26 measured adsorption energies of metal atoms, nearly all on metals, r²SCAN+rVV10's median error is 26% (0.53 eV; always guessing the measured median gives 15%), and it binds too strongly in 21. That misses our mark of 10%.", "A harder search from other starts, begun on another potential, was made for 7 random cases of this sort (1 slower one had not ended, and may do worse). It changed none of 27 barriers by over 0.03 eV, and 1 more had a value in only one of the searches. Rearranged structures are only met by chance, and it met one over 0.1 eV below the usual search's lowest in none of those cases.", "In 4 random cases at steps, one more layer with a finer k-mesh and more vacuum changed barriers by a mean of 0.02 eV (4% of their mean size) and at most 0.05 eV, and adsorption energies by a mean of 0.01 eV (1% or less of their mean size) and at most 0.01 eV. It changed one case's Ehrlich–Schwoebel barriers by more, from +0.09 to -0.06 eV by a hop, and from -0.07 to -0.16 by exchange. Wider terraces weren't tried. "], "meanings": "An adsorption energy is from the clean slab and the free atom, and is negative where the atom binds. The terrace's hop runs along the step, between the first and second rows behind the edge's own. A barrier for descending counts from the lowest site at the brink, or from the terrace's if the brink has none. An Ehrlich–Schwoebel barrier is the descent's saddle less that of the terrace's hop. In an exchange the adatom takes the place of an atom of the edge, and pushes it out to the step's foot. Exchange on the terrace and along the foot isn't covered, though on some (100) faces it is the terrace's easier move.", "doubts": ["Some of these results are doubtful; see the notes after them."], "energies_eV": {"barrier for hopping along the step's foot": {"PBEsol": 0.424, "r²SCAN+rVV10": 0.449, "RPBE": 0.458}, "adsorption energy at the step's foot": {"PBEsol": -6.757, "r²SCAN+rVV10": -5.706, "RPBE": -5.481}, "adsorption energy in the rearranged structure": {"PBEsol": -6.819}}, "not_found": ["PBEsol has no barrier for hopping on the terrace, as its search found no stable site or no path for that.", "r²SCAN+rVV10 has no barrier for hopping on the terrace, as its search found no stable site or no path for that."], "agreement_between_methods": ["The barrier for hopping along the step's foot spans 0.034 eV among these 3 methods, or 8% of their mean size.", "The adsorption energy at the step's foot spans 1.276 eV among these 3 methods, or 21% of their mean size.", "Of descent by a hop and descent by exchange, the two lie within 0.02 eV in PBEsol, r²SCAN+rVV10 and RPBE.", "They agree on the sign of each energy that more than one of them gives."], "rates_per_second": {"about": "At 25, 100, 250 and 400 °C, for crossing one copy of that saddle from the site that its barrier counts from, by transition-state theory with no tunnelling or recrossing. Every method takes PBEsol's prefactors, which treat the adatom alone, on a held slab, as a quantum harmonic oscillator. The prefactors haven't been checked against measurements, and an error of 0.1 eV in a barrier changes a rate 49-fold at 25 °C and 5.6-fold at 400 °C.", "hopping along the step's foot": {"prefactor": "2.0e12, 2.0e12, 2.0e12, 2.0e12 (from vibrations of 3.2, 3.4 and 4.0 THz at the site, and 4.4 and 5.1 THz across the saddle)", "PBEsol": "1.3e5, 3.7e6, 1.6e8, 1.3e9", "r²SCAN+rVV10": "5.1e4, 1.7e6, 9.4e7, 8.6e8", "RPBE": "3.6e4, 1.3e6, 7.7e7, 7.4e8", "fastest_over_slowest": "3.8, 2.9, 2.1, 1.8"}, "descending by a hop": {"prefactor": "2.0e12, 2.0e12, 2.0e12, 2.0e12 (assumed to be that for hopping along the step's foot, so these rates may be tenfold off or more)", "note": "The barrier is under 3 kT from 25 °C in PBEsol, and from 400 °C in RPBE. The motion is then no longer by separate hops, and the rate is only a scale.", "PBEsol": "1.2e11, 2.1e11, 4.0e11, 5.7e11", "r²SCAN+rVV10": "1.3e6, 2.3e7, 5.9e8, 3.6e9", "RPBE": "2.4e9, 9.4e9, 4.4e10, 1.0e11", "fastest_over_slowest": "9.3e4, 9.3e3, 6.8e2, 1.6e2"}, "descending by exchange": {"prefactor": "2.0e12, 2.0e12, 2.0e12, 2.0e12 (assumed to be that for hopping along the step's foot, so these rates may be tenfold off or more)", "note": "The barrier is under 3 kT from 25 °C in PBEsol, and from 400 °C in RPBE. The motion is then no longer by separate hops, and the rate is only a scale.", "PBEsol": "1.2e11, 2.1e11, 4.0e11, 5.7e11", "r²SCAN+rVV10": "1.3e6, 2.3e7, 5.9e8, 3.6e9", "RPBE": "2.4e9, 9.4e9, 4.4e10, 1.0e11", "fastest_over_slowest": "9.3e4, 9.3e3, 6.8e2, 1.6e2"}}, "sites_and_saddles_in_PBEsol": {"site at the brink": {"nearest_neighbours_A": "1 Zr at 2.45, 1 Zr at 2.65, 1 Zr at 2.73", "distance_beyond_the_edge's_row_A": -1.29, "height_over_the_edge's_row_A": 1.74, "most_displaced_atom_of_the_slab": "Zr, by 0.34 Å", "adatom's_Hirshfeld_moment_muB": 0.3, "cell's_moment_muB": 0.39, "change_in_the_work_function_eV": -0.03, "atoms_around_the_adatom_A": "Nb 0.00 0.00 0.00; Zr -0.15 1.98 -1.43; Zr 1.40 -0.86 -2.08; Zr -1.68 -0.87 -1.97; Zr 2.91 1.53 -1.29; Zr -3.28 1.53 -1.31"}, "saddle of the descent by a hop": {"nearest_neighbours_A": "1 Zr at 2.48, 1 Zr at 2.65, 1 Zr at 2.79, 1 Zr at 2.92", "distance_beyond_the_edge's_row_A": -0.91, "height_over_the_edge's_row_A": 1.47, "most_displaced_atom_of_the_slab": "Zr, by 0.81 Å", "adatom's_Hirshfeld_moment_muB": 0.0, "change_in_the_work_function_eV": -0.06, "adatom's_rough_share_of_the_motion_along_the_path": 0.26, "atoms_around_the_adatom_A": "Nb 0.00 0.00 0.00; Zr 0.71 2.03 -1.23; Zr -1.12 -1.40 -1.96; Zr 1.93 -1.05 -1.72; Zr -2.44 1.22 -1.04; Zr -0.76 1.02 -3.68; Zr 3.83 1.19 -1.17"}, "site at the step's foot": {"nearest_neighbours_A": "1 Zr at 2.67, 3 Zr at 2.68, 1 Zr at 3.14", "distance_beyond_the_edge's_row_A": 2.31, "height_over_the_edge's_row_A": -0.41, "most_displaced_atom_of_the_slab": "Zr, by 0.22 Å", "adatom's_Hirshfeld_moment_muB": 0.0, "change_in_the_work_function_eV": 0.02, "atoms_around_the_adatom_A": "Nb 0.00 0.00 0.00; Zr -1.70 0.25 -2.05; Zr 1.70 0.25 -2.05; Zr 1.60 -2.15 -0.02; Zr -1.60 -2.15 -0.01; Zr 0.00 2.82 -1.38; Zr 0.00 -2.31 -2.54"}, "saddle along the step's foot": {"nearest_neighbours_A": "1 Zr at 2.44, 1 Zr at 2.47", "distance_beyond_the_edge's_row_A": 1.51, "height_over_the_edge's_row_A": -0.52, "most_displaced_atom_of_the_slab": "Zr, by 0.92 Å, with its neighbours 1 Nb at 2.44, 2 Zr at 2.87 Å", "adatom's_Hirshfeld_moment_muB": 0.0, "change_in_the_work_function_eV": -0.02, "adatom's_rough_share_of_the_motion_along_the_path": 0.74, "atoms_around_the_adatom_A": "Nb 0.00 0.00 0.00; Zr 0.00 -2.35 0.69; Zr 0.00 1.18 -2.17; Zr 1.47 -1.77 -2.10; Zr -1.48 -1.77 -2.10; Zr -3.10 -1.73 0.25; Zr 3.10 -1.74 0.25; Zr 3.11 0.84 -1.60; Zr -3.11 0.84 -1.60; Zr -1.64 3.56 -1.07; Zr 1.64 3.57 -1.07"}, "rearranged structure": {"nearest_neighbours_A": "1 Zr at 2.77, 1 Zr at 2.79, 1 Zr at 2.82, 1 Zr at 2.90, 1 Zr at 2.91, 1 Zr at 2.92, 1 Zr at 2.93", "distance_beyond_the_edge's_row_A": 0.19, "height_over_the_edge's_row_A": -0.33, "most_displaced_atom_of_the_slab": "Zr, by 3.19 Å, with its neighbours 1 Nb at 2.79, 1 Zr at 2.92, 1 Zr at 2.94, 1 Zr at 3.05, 1 Zr at 3.19 Å", "adatom's_Hirshfeld_moment_muB": 0.0, "change_in_the_work_function_eV": -0.12, "atoms_around_the_adatom_A": "Nb 0.00 0.00 0.00; Zr 1.47 -0.55 -2.29; Zr 0.86 2.50 0.86; Zr -2.76 0.49 0.27; Zr -0.74 2.31 -1.59; Zr 2.89 0.08 0.36; Zr 0.99 -2.73 -0.31; Zr -1.78 -0.44 -2.29; Zr -2.27 -2.54 -0.32; Zr 2.45 2.27 -1.58"}}, "clean_surface": {"work_function_eV": {"PBEsol": 3.89, "r²SCAN+rVV10": 3.81, "RPBE": 3.64}, "largest_Hirshfeld_moment_of_an_atom_muB": {"PBEsol": 0.0, "r²SCAN+rVV10": 1.02, "RPBE": 0.37}}, "free_atom": {"moment_muB": {"PBEsol": 5.0, "r²SCAN+rVV10": 5.0, "RPBE": 5.0}, "has_fractional_occupations_in": ["PBEsol"]}, "notes_on_the_results": {"doubts": ["The search met a structure in which the atom has gone beneath the surface, or displaced or reacted with its atoms, and which is 0.06 eV lower in PBEsol. So any barriers are those of a metastable adatom, and the barrier to that structure, which wasn't calculated, may be lower.", "For the saddle of the descent by a hop, the program warned in RPBE that it couldn't confirm the electronic state as the lowest.", "The methods give the adatom unlike spins at its lowest site, with 0.0 μB in PBEsol, 1.1 μB in r²SCAN+rVV10 and 0.0 μB in RPBE.", "The clean slab is magnetic in r²SCAN+rVV10 (up to 1.02 μB on an atom) and RPBE (up to 0.37 μB on an atom), but not in PBEsol. That magnetism may be an error of the functional, which its values then carry."]}, "run_times": ["r²SCAN+rVV10 relaxation of a bulk metal in the DFT code (2 atoms): 15 s on 8 vCPUs (AMD EPYC).", "r²SCAN+rVV10 relaxation of a clean slab (108 atoms): 445 s on one H100.", "PBEsol relaxation of a bulk metal in the DFT code (2 atoms): 10 s on 8 vCPUs (AMD EPYC).", "PBEsol relaxation of a clean slab, 2 runs (108 atoms): 20 to 35 s each on one H100.", "search for sites and paths on the learned potential PET-MAD-S v1.6.0 (109 atoms): 1,439 s on 8 vCPUs (Intel Xeon).", "PBEsol single points that steer the search in the DFT code, 14 runs (109 atoms): 15 to 31 s each on one H100.", "search for sites and paths on the learned potential PET-OMAD-S v1.0.0, corrected to the DFT points so far (109 atoms): 378 s on 16 vCPUs (AMD EPYC).", "search for sites and paths on the learned potential PET-OMAD-S v1.0.0, corrected to the DFT points so far, 10 runs (109 atoms): 211 to 1,655 s each on 8 vCPUs (AMD EPYC, Intel Xeon).", "PBEsol points that settle a minimum, and its search for lower states, in the DFT code, 6 runs (109 atoms): 52 to 92 s each on one H100.", "PBEsol points that settle a saddle, and its search for lower states, in the DFT code, 5 runs (109 atoms): 61 to 114 s each on one H100.", "PBEsol single point of a clean slab, with the search for lower states, in the DFT code (108 atoms): 33 s on one H100.", "PBEsol states of a free atom in the DFT code (1 atoms): 28 s on 8 vCPUs (AMD EPYC).", "PBEsol single points for the adatom's vibrations in the DFT code, 2 runs (109 atoms): 26 to 28 s each on one H100.", "r²SCAN+rVV10 single point of a clean slab, with the search for lower states, in the DFT code (108 atoms): 83 s on one H100.", "r²SCAN+rVV10 states of a free atom in the DFT code (1 atoms): 89 s on 8 vCPUs (AMD EPYC).", "r²SCAN+rVV10 points that settle a minimum, and its search for lower states, in the DFT code, 4 runs (109 atoms): 124 to 247 s each on one H100.", "r²SCAN+rVV10 points that settle a saddle, and its search for lower states, in the DFT code, 8 runs (109 atoms): 140 to 407 s each on one H100.", "r²SCAN+rVV10 single points that steer the search in the DFT code, 6 runs (109 atoms): 46 to 107 s each on one H100.", "RPBE relaxation of a bulk metal in the DFT code (2 atoms): 9 s on 8 vCPUs (AMD EPYC).", "RPBE relaxation of a clean slab, 2 runs (108 atoms): 68 to 99 s each on one H100.", "RPBE single point of a clean slab, with the search for lower states, in the DFT code (108 atoms): 57 s on one H100.", "RPBE states of a free atom in the DFT code (1 atoms): 17 s on 8 vCPUs (AMD EPYC).", "RPBE points that settle a minimum, and its search for lower states, in the DFT code, 2 runs (109 atoms): 128 to 129 s each on one H100.", "RPBE points that settle a saddle, and its search for lower states, in the DFT code, 4 runs (109 atoms): 108 to 169 s each on one H100."]}